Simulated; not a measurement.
{"formula": "TlBeCrTe3", "space_group": "P2_1/m", "property": "band gap", "method": {"name": "HSE06, without phonons or spin–orbit coupling", "program": "dft", "known_error": "In our tests on 44 magnetic insulators of 3d metals, HSE06 missed the measured gap, mostly an edge of absorption, by 0.7 eV on average, and was usually too wide."}, "notes": ["Whether the gap is direct is judged in the zone of the magnetic cell, which is twice as large as the crystal's primitive cell and folds its bands.", "HSE06 can open a false gap in a magnetic chalcogenide, pnictide or intermetallic compound of V, Cr, Fe, Co or Ni that is really a metal, or make a real gap far too wide: in one of our tests three times the measured one.", "HSE06 with spin–orbit coupling isn't set up here for magnets.", "Spin–orbit coupling, which is left out, may change this gap.", "The remaining notes are on the crystal's structure and ground state.", "r²SCAN+rVV10 can choose the wrong magnetic order, or give one to a crystal that really has none."], "caution": "The crystal's structure or ground state is in some doubt; see the notes after the results.", "values": {"band_gap_eV": 0.87, "gap_type": "indirect", "least_direct_gap_eV": 1.2, "band_gap_with_spin_orbit_eV": null}, "structure": {"cell": {"a": 8.306, "b": 4.008, "c": 10.822, "beta": 113.79}, "sites": [["Tl", "2e", 0.0202, 0.25, 0.2925], ["Be", "2e", 0.5259, 0.25, 0.6008], ["Cr", "2e", 0.4708, 0.25, 0.1511], ["Te", "2e", 0.3206, 0.25, 0.8778], ["Te", "2e", 0.669, 0.25, 0.4352], ["Te", "2e", 0.7478, 0.25, 0.8296]], "relaxed_in": "r²SCAN+rVV10", "starting_structure": "a calculated one from the Alexandria database"}, "ground_state": {"method": "r²SCAN+rVV10", "program": "dft", "energy_above_hull_meV_per_atom": 58, "band_gap_eV": 0.65, "band_gap_with_spin_orbit_eV": 0.4, "magnetic_order": "antiferromagnetic"}, "notes_on_the_results": {"notes": ["The remaining notes are on the crystal's structure and ground state.", "The ground state's band edges weren't searched for again with spin–orbit coupling, so its gap with that may be too wide."]}, "run_times": {"this_property": ["HSE06 single point with band energies, 2 runs (24 atoms, 15 k-points, bands at 10 k-points, spin-polarised): 56 to 72 s each on 32 vCPUs (AMD EPYC).", "PBEsol+U single point, 6 runs (24 atoms, 6 k-points, spin-polarised): 15 to 25 s each on 4 vCPUs, summing to 1.8 min.", "PBEsol+U search for the lowest filling of the orbitals (24 atoms, 6 k-points, spin-polarised, light settings): 22 s on 4 vCPUs (AMD EPYC).", "Together these used 77 vCPU-minutes."]}}